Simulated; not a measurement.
{"series": "H₂ splitting across the bonds of hydrogenated amorphous silicon carbide (SiC:H) with 42% H", "what_changes": "the bond", "about": "These values are gathered from the members' own records, and the series may have further members that aren't given here. A pair of members is compared in the methods that have both. The methods disagree on it if two put it in opposite orders, each by more than any stated margin, and it's otherwise too close to tell if one is within that margin. Signs are counted likewise. A percentage is null where the mean size is within the margin. Agreement between methods doesn't show that they're right.", "quantities": [{"quantity": "the lowest top over the free gas, in eV", "methods_and_checks": ["Plane-wave PAW DFT in VASP 6.6.1, at Γ, in periodic amorphous cells with no surface, which a learned potential quenched or annealed and DFT relaxed. The learned potential PET-MAD searched the bonds, and r²SCAN+rVV10 repeated a few. The other methods are single points at its structures. A molecule H–Y splits across a bond M–X, to give M–Y and X–H. It reacts, with no second one to help it, and energies have no zero-point term. A top is a path's highest saddle, and its barrier counts from the lowest minimum found before it, inside the film. A lowest value is among the few bonds that DFT repeated, and a typical one is a mean over about three near the potential's median. Energies over the free gas include the strain of making room in a cell of fixed volume, which a surface would spare, and which can outweigh the bonds' own energies in a dense film or for a large molecule. At a metal, Y usually ends among several cations, of which M is only one and needn't be the nearest, so a film's different bonds can give much the same products. In a silicate X may have no second Si, so that the reaction there cuts no bridge between two Si. These reactions missed our thin check against measurements: the lowest energies of reaction were about 1.1 eV (530%) too low, the measured ones lay between our lowest and typical ones, and one of three orders was wrong. In small molecules all four functionals put such tops about 0.2 eV (15%) under CCSD(T)'s, so their agreement doesn't bound the error. A typical value is also unsure by about 0.2 eV (11 to 27%), from the choice of bonds. In films with a metal, a harder search moved values by up to 0.4 eV (about half their size), and a large molecule's typical ones by far more."], "members": [{"member": "Si–C", "r²SCAN+rVV10": 1.9, "r²SCAN": 1.99, "rev-vdW-DF2": 2.0, "PBE0-D3(BJ)": 1.79}, {"member": "Si–CH₃", "r²SCAN+rVV10": 2.58, "r²SCAN": 2.68, "rev-vdW-DF2": 2.54, "PBE0-D3(BJ)": 2.6}, {"member": "Si–H", "r²SCAN+rVV10": 2.26, "r²SCAN": 2.37, "rev-vdW-DF2": 2.26, "PBE0-D3(BJ)": 2.28}, {"member": "Si–Si", "r²SCAN+rVV10": 1.55, "r²SCAN": 1.65, "rev-vdW-DF2": 1.58, "PBE0-D3(BJ)": 1.56}], "agreement": {"margin": 0.1, "all methods": {"on_each_member's_sign": {"agree": 4, "disagree": 0}, "on_each_pair's_order": {"agree": 6, "disagree": 0}}, "r²SCAN against r²SCAN+rVV10": {"on_each_member's_sign": {"agree": 4, "disagree": 0}, "on_each_pair's_order": {"agree": 6, "disagree": 0}, "mean_difference": 0.1, "mean_absolute_difference_as_percent_of_the_mean_size": 4.8, "mean_absolute_difference_in_changes_between_members_as_percent_of_their_mean_size": 1.7}, "rev-vdW-DF2 against r²SCAN+rVV10": {"on_each_member's_sign": {"agree": 4, "disagree": 0}, "on_each_pair's_order": {"agree": 6, "disagree": 0}, "mean_difference": 0.0225, "mean_absolute_difference_as_percent_of_the_mean_size": 2.1, "mean_absolute_difference_in_changes_between_members_as_percent_of_their_mean_size": 13.0}, "PBE0-D3(BJ) against r²SCAN+rVV10": {"on_each_member's_sign": {"agree": 4, "disagree": 0}, "on_each_pair's_order": {"agree": 6, "disagree": 0}, "mean_difference": -0.015, "mean_absolute_difference_as_percent_of_the_mean_size": 1.9, "mean_absolute_difference_in_changes_between_members_as_percent_of_their_mean_size": 11.6}}}, {"quantity": "the barrier at the bond with the lowest top, in eV", "methods_and_checks": ["Plane-wave PAW DFT in VASP 6.6.1, at Γ, in periodic amorphous cells with no surface, which a learned potential quenched or annealed and DFT relaxed. The learned potential PET-MAD searched the bonds, and r²SCAN+rVV10 repeated a few. The other methods are single points at its structures. A molecule H–Y splits across a bond M–X, to give M–Y and X–H. It reacts, with no second one to help it, and energies have no zero-point term. A top is a path's highest saddle, and its barrier counts from the lowest minimum found before it, inside the film. A lowest value is among the few bonds that DFT repeated, and a typical one is a mean over about three near the potential's median. Energies over the free gas include the strain of making room in a cell of fixed volume, which a surface would spare, and which can outweigh the bonds' own energies in a dense film or for a large molecule. At a metal, Y usually ends among several cations, of which M is only one and needn't be the nearest, so a film's different bonds can give much the same products. In a silicate X may have no second Si, so that the reaction there cuts no bridge between two Si. These reactions missed our thin check against measurements: the lowest energies of reaction were about 1.1 eV (530%) too low, the measured ones lay between our lowest and typical ones, and one of three orders was wrong. In small molecules all four functionals put such tops about 0.2 eV (15%) under CCSD(T)'s, so their agreement doesn't bound the error. A typical value is also unsure by about 0.2 eV (11 to 27%), from the choice of bonds. In films with a metal, a harder search moved values by up to 0.4 eV (about half their size), and a large molecule's typical ones by far more."], "members": [{"member": "Si–C", "r²SCAN+rVV10": 1.16, "r²SCAN": 1.16, "rev-vdW-DF2": 1.21, "PBE0-D3(BJ)": 1.2}, {"member": "Si–CH₃", "r²SCAN+rVV10": 2.61, "r²SCAN": 2.62, "rev-vdW-DF2": 2.56, "PBE0-D3(BJ)": 2.68}, {"member": "Si–H", "r²SCAN+rVV10": 2.29, "r²SCAN": 2.3, "rev-vdW-DF2": 2.27, "PBE0-D3(BJ)": 2.35}, {"member": "Si–Si", "r²SCAN+rVV10": 1.43, "r²SCAN": 1.43, "rev-vdW-DF2": 1.44, "PBE0-D3(BJ)": 1.51}], "agreement": {"margin": 0.1, "all methods": {"on_each_member's_sign": {"agree": 4, "disagree": 0}, "on_each_pair's_order": {"agree": 6, "disagree": 0}}, "r²SCAN against r²SCAN+rVV10": {"on_each_member's_sign": {"agree": 4, "disagree": 0}, "on_each_pair's_order": {"agree": 6, "disagree": 0}, "mean_difference": 0.005, "mean_absolute_difference_as_percent_of_the_mean_size": 0.3, "mean_absolute_difference_in_changes_between_members_as_percent_of_their_mean_size": 0.8}, "rev-vdW-DF2 against r²SCAN+rVV10": {"on_each_member's_sign": {"agree": 4, "disagree": 0}, "on_each_pair's_order": {"agree": 6, "disagree": 0}, "mean_difference": -0.0025, "mean_absolute_difference_as_percent_of_the_mean_size": 1.7, "mean_absolute_difference_in_changes_between_members_as_percent_of_their_mean_size": 6.3}, "PBE0-D3(BJ) against r²SCAN+rVV10": {"on_each_member's_sign": {"agree": 4, "disagree": 0}, "on_each_pair's_order": {"agree": 6, "disagree": 0}, "mean_difference": 0.0625, "mean_absolute_difference_as_percent_of_the_mean_size": 3.3, "mean_absolute_difference_in_changes_between_members_as_percent_of_their_mean_size": 2.5}}}, {"quantity": "the lowest energy of reaction, in eV", "methods_and_checks": ["Plane-wave PAW DFT in VASP 6.6.1, at Γ, in periodic amorphous cells with no surface, which a learned potential quenched or annealed and DFT relaxed. The learned potential PET-MAD searched the bonds, and r²SCAN+rVV10 repeated a few. The other methods are single points at its structures. A molecule H–Y splits across a bond M–X, to give M–Y and X–H. It reacts, with no second one to help it, and energies have no zero-point term. A top is a path's highest saddle, and its barrier counts from the lowest minimum found before it, inside the film. A lowest value is among the few bonds that DFT repeated, and a typical one is a mean over about three near the potential's median. Energies over the free gas include the strain of making room in a cell of fixed volume, which a surface would spare, and which can outweigh the bonds' own energies in a dense film or for a large molecule. At a metal, Y usually ends among several cations, of which M is only one and needn't be the nearest, so a film's different bonds can give much the same products. In a silicate X may have no second Si, so that the reaction there cuts no bridge between two Si. These reactions missed our thin check against measurements: the lowest energies of reaction were about 1.1 eV (530%) too low, the measured ones lay between our lowest and typical ones, and one of three orders was wrong. In small molecules all four functionals put such tops about 0.2 eV (15%) under CCSD(T)'s, so their agreement doesn't bound the error. A typical value is also unsure by about 0.2 eV (11 to 27%), from the choice of bonds. In films with a metal, a harder search moved values by up to 0.4 eV (about half their size), and a large molecule's typical ones by far more."], "members": [{"member": "Si–C", "r²SCAN+rVV10": -0.84, "r²SCAN": -0.78, "rev-vdW-DF2": -0.65, "PBE0-D3(BJ)": -0.91}, {"member": "Si–CH₃", "r²SCAN+rVV10": -0.5, "r²SCAN": -0.69, "rev-vdW-DF2": -0.51, "PBE0-D3(BJ)": -0.47}, {"member": "Si–H", "note": "This is an exchange, so its energy is only that of the film's ending in another form.", "r²SCAN+rVV10": 0.0, "r²SCAN": 0.0, "rev-vdW-DF2": 0.0, "PBE0-D3(BJ)": 0.0}, {"member": "Si–Si", "r²SCAN+rVV10": -0.83, "r²SCAN": -0.74, "rev-vdW-DF2": -0.63, "PBE0-D3(BJ)": -0.82}], "agreement": {"margin": 0.1, "all methods": {"on_each_member's_sign": {"agree": 3, "disagree": 0, "too_close_to_tell": 1}, "on_each_pair's_order": {"agree": 3, "disagree": 0, "too_close_to_tell": 3}}, "r²SCAN against r²SCAN+rVV10": {"on_each_member's_sign": {"agree": 3, "disagree": 0, "too_close_to_tell": 1}, "on_each_pair's_order": {"agree": 3, "disagree": 0, "too_close_to_tell": 3}, "mean_difference": -0.01, "mean_absolute_difference_as_percent_of_the_mean_size": 15.7, "mean_absolute_difference_in_changes_between_members_as_percent_of_their_mean_size": 31.6}, "rev-vdW-DF2 against r²SCAN+rVV10": {"on_each_member's_sign": {"agree": 3, "disagree": 0, "too_close_to_tell": 1}, "on_each_pair's_order": {"agree": 5, "disagree": 0, "too_close_to_tell": 1}, "mean_difference": 0.095, "mean_absolute_difference_as_percent_of_the_mean_size": 18.4, "mean_absolute_difference_in_changes_between_members_as_percent_of_their_mean_size": 28.8}, "PBE0-D3(BJ) against r²SCAN+rVV10": {"on_each_member's_sign": {"agree": 3, "disagree": 0, "too_close_to_tell": 1}, "on_each_pair's_order": {"agree": 5, "disagree": 0, "too_close_to_tell": 1}, "mean_difference": -0.0075, "mean_absolute_difference_as_percent_of_the_mean_size": 5.1, "mean_absolute_difference_in_changes_between_members_as_percent_of_their_mean_size": 10.9}}}, {"quantity": "a typical top over the free gas, in eV", "methods_and_checks": ["Plane-wave PAW DFT in VASP 6.6.1, at Γ, in periodic amorphous cells with no surface, which a learned potential quenched or annealed and DFT relaxed. The learned potential PET-MAD searched the bonds, and r²SCAN+rVV10 repeated a few. The other methods are single points at its structures. A molecule H–Y splits across a bond M–X, to give M–Y and X–H. It reacts, with no second one to help it, and energies have no zero-point term. A top is a path's highest saddle, and its barrier counts from the lowest minimum found before it, inside the film. A lowest value is among the few bonds that DFT repeated, and a typical one is a mean over about three near the potential's median. Energies over the free gas include the strain of making room in a cell of fixed volume, which a surface would spare, and which can outweigh the bonds' own energies in a dense film or for a large molecule. At a metal, Y usually ends among several cations, of which M is only one and needn't be the nearest, so a film's different bonds can give much the same products. In a silicate X may have no second Si, so that the reaction there cuts no bridge between two Si. These reactions missed our thin check against measurements: the lowest energies of reaction were about 1.1 eV (530%) too low, the measured ones lay between our lowest and typical ones, and one of three orders was wrong. In small molecules all four functionals put such tops about 0.2 eV (15%) under CCSD(T)'s, so their agreement doesn't bound the error. A typical value is also unsure by about 0.2 eV (11 to 27%), from the choice of bonds. In films with a metal, a harder search moved values by up to 0.4 eV (about half their size), and a large molecule's typical ones by far more."], "members": [{"member": "Si–C", "note": "It's over 3 bonds.", "r²SCAN+rVV10": 2.82, "r²SCAN": 2.93, "rev-vdW-DF2": 2.76, "PBE0-D3(BJ)": 2.8}, {"member": "Si–CH₃", "note": "It's over 3 bonds.", "r²SCAN+rVV10": 2.92, "r²SCAN": 3.03, "rev-vdW-DF2": 2.89, "PBE0-D3(BJ)": 2.89}, {"member": "Si–H", "note": "It's over 3 bonds.", "r²SCAN+rVV10": 2.68, "r²SCAN": 2.78, "rev-vdW-DF2": 2.69, "PBE0-D3(BJ)": 2.64}, {"member": "Si–Si", "note": "It's over 3 bonds. A doubt at one of them: The path's stretches weren't all joined by saddles' own descents, so it may have a further hump. ", "r²SCAN+rVV10": 2.99, "r²SCAN": 3.09, "rev-vdW-DF2": 2.95, "PBE0-D3(BJ)": 3.02}], "agreement": {"margin": 0.1, "all methods": {"on_each_member's_sign": {"agree": 4, "disagree": 0}, "on_each_pair's_order": {"agree": 3, "disagree": 0, "too_close_to_tell": 3}}, "r²SCAN against r²SCAN+rVV10": {"on_each_member's_sign": {"agree": 4, "disagree": 0}, "on_each_pair's_order": {"agree": 4, "disagree": 0, "too_close_to_tell": 2}, "mean_difference": 0.105, "mean_absolute_difference_as_percent_of_the_mean_size": 3.7, "mean_absolute_difference_in_changes_between_members_as_percent_of_their_mean_size": 3.9}, "rev-vdW-DF2 against r²SCAN+rVV10": {"on_each_member's_sign": {"agree": 4, "disagree": 0}, "on_each_pair's_order": {"agree": 3, "disagree": 0, "too_close_to_tell": 3}, "mean_difference": -0.03, "mean_absolute_difference_as_percent_of_the_mean_size": 1.2, "mean_absolute_difference_in_changes_between_members_as_percent_of_their_mean_size": 21.4}, "PBE0-D3(BJ) against r²SCAN+rVV10": {"on_each_member's_sign": {"agree": 4, "disagree": 0}, "on_each_pair's_order": {"agree": 4, "disagree": 0, "too_close_to_tell": 2}, "mean_difference": -0.015, "mean_absolute_difference_as_percent_of_the_mean_size": 1.1, "mean_absolute_difference_in_changes_between_members_as_percent_of_their_mean_size": 21.4}}}, {"quantity": "a typical barrier, in eV", "methods_and_checks": ["Plane-wave PAW DFT in VASP 6.6.1, at Γ, in periodic amorphous cells with no surface, which a learned potential quenched or annealed and DFT relaxed. The learned potential PET-MAD searched the bonds, and r²SCAN+rVV10 repeated a few. The other methods are single points at its structures. A molecule H–Y splits across a bond M–X, to give M–Y and X–H. It reacts, with no second one to help it, and energies have no zero-point term. A top is a path's highest saddle, and its barrier counts from the lowest minimum found before it, inside the film. A lowest value is among the few bonds that DFT repeated, and a typical one is a mean over about three near the potential's median. Energies over the free gas include the strain of making room in a cell of fixed volume, which a surface would spare, and which can outweigh the bonds' own energies in a dense film or for a large molecule. At a metal, Y usually ends among several cations, of which M is only one and needn't be the nearest, so a film's different bonds can give much the same products. In a silicate X may have no second Si, so that the reaction there cuts no bridge between two Si. These reactions missed our thin check against measurements: the lowest energies of reaction were about 1.1 eV (530%) too low, the measured ones lay between our lowest and typical ones, and one of three orders was wrong. In small molecules all four functionals put such tops about 0.2 eV (15%) under CCSD(T)'s, so their agreement doesn't bound the error. A typical value is also unsure by about 0.2 eV (11 to 27%), from the choice of bonds. In films with a metal, a harder search moved values by up to 0.4 eV (about half their size), and a large molecule's typical ones by far more."], "members": [{"member": "Si–C", "note": "It's over 3 bonds.", "r²SCAN+rVV10": 2.8, "r²SCAN": 2.81, "rev-vdW-DF2": 2.73, "PBE0-D3(BJ)": 2.82}, {"member": "Si–CH₃", "note": "It's over 3 bonds.", "r²SCAN+rVV10": 2.83, "r²SCAN": 2.84, "rev-vdW-DF2": 2.77, "PBE0-D3(BJ)": 2.86}, {"member": "Si–H", "note": "It's over 3 bonds.", "r²SCAN+rVV10": 2.53, "r²SCAN": 2.54, "rev-vdW-DF2": 2.52, "PBE0-D3(BJ)": 2.56}, {"member": "Si–Si", "note": "It's over 3 bonds. At 1 of them it counts from a minimum at which the reaction has already begun. A doubt at one of them: The path's stretches weren't all joined by saddles' own descents, so it may have a further hump. ", "r²SCAN+rVV10": 2.43, "r²SCAN": 2.44, "rev-vdW-DF2": 2.37, "PBE0-D3(BJ)": 2.54}], "agreement": {"margin": 0.1, "all methods": {"on_each_member's_sign": {"agree": 4, "disagree": 0}, "on_each_pair's_order": {"agree": 4, "disagree": 0, "too_close_to_tell": 2}}, "r²SCAN against r²SCAN+rVV10": {"on_each_member's_sign": {"agree": 4, "disagree": 0}, "on_each_pair's_order": {"agree": 4, "disagree": 0, "too_close_to_tell": 2}, "mean_difference": 0.01, "mean_absolute_difference_as_percent_of_the_mean_size": 0.4, "mean_absolute_difference_in_changes_between_members_as_percent_of_their_mean_size": 0.0}, "rev-vdW-DF2 against r²SCAN+rVV10": {"on_each_member's_sign": {"agree": 4, "disagree": 0}, "on_each_pair's_order": {"agree": 4, "disagree": 0, "too_close_to_tell": 2}, "mean_difference": -0.05, "mean_absolute_difference_as_percent_of_the_mean_size": 1.9, "mean_absolute_difference_in_changes_between_members_as_percent_of_their_mean_size": 12.2}, "PBE0-D3(BJ) against r²SCAN+rVV10": {"on_each_member's_sign": {"agree": 4, "disagree": 0}, "on_each_pair's_order": {"agree": 4, "disagree": 0, "too_close_to_tell": 2}, "mean_difference": 0.0475, "mean_absolute_difference_as_percent_of_the_mean_size": 1.8, "mean_absolute_difference_in_changes_between_members_as_percent_of_their_mean_size": 18.4}}}, {"quantity": "a typical energy of reaction, in eV", "methods_and_checks": ["Plane-wave PAW DFT in VASP 6.6.1, at Γ, in periodic amorphous cells with no surface, which a learned potential quenched or annealed and DFT relaxed. The learned potential PET-MAD searched the bonds, and r²SCAN+rVV10 repeated a few. The other methods are single points at its structures. A molecule H–Y splits across a bond M–X, to give M–Y and X–H. It reacts, with no second one to help it, and energies have no zero-point term. A top is a path's highest saddle, and its barrier counts from the lowest minimum found before it, inside the film. A lowest value is among the few bonds that DFT repeated, and a typical one is a mean over about three near the potential's median. Energies over the free gas include the strain of making room in a cell of fixed volume, which a surface would spare, and which can outweigh the bonds' own energies in a dense film or for a large molecule. At a metal, Y usually ends among several cations, of which M is only one and needn't be the nearest, so a film's different bonds can give much the same products. In a silicate X may have no second Si, so that the reaction there cuts no bridge between two Si. These reactions missed our thin check against measurements: the lowest energies of reaction were about 1.1 eV (530%) too low, the measured ones lay between our lowest and typical ones, and one of three orders was wrong. In small molecules all four functionals put such tops about 0.2 eV (15%) under CCSD(T)'s, so their agreement doesn't bound the error. A typical value is also unsure by about 0.2 eV (11 to 27%), from the choice of bonds. In films with a metal, a harder search moved values by up to 0.4 eV (about half their size), and a large molecule's typical ones by far more."], "members": [{"member": "Si–C", "note": "It's over 3 bonds.", "r²SCAN+rVV10": 0.61, "r²SCAN": 0.7, "rev-vdW-DF2": 0.66, "PBE0-D3(BJ)": 0.53}, {"member": "Si–CH₃", "note": "It's over 3 bonds.", "r²SCAN+rVV10": -0.19, "r²SCAN": -0.4, "rev-vdW-DF2": -0.18, "PBE0-D3(BJ)": -0.2}, {"member": "Si–H", "note": "It's over 3 bonds. This is an exchange, so its energy is only that of the film's ending in another form.", "r²SCAN+rVV10": 0.0, "r²SCAN": 0.0, "rev-vdW-DF2": 0.0, "PBE0-D3(BJ)": 0.0}, {"member": "Si–Si", "note": "It's over 3 bonds.", "r²SCAN+rVV10": 0.68, "r²SCAN": 0.76, "rev-vdW-DF2": 0.78, "PBE0-D3(BJ)": 0.54}], "agreement": {"margin": 0.1, "all methods": {"on_each_member's_sign": {"agree": 3, "disagree": 0, "too_close_to_tell": 1}, "on_each_pair's_order": {"agree": 5, "disagree": 0, "too_close_to_tell": 1}}, "r²SCAN against r²SCAN+rVV10": {"on_each_member's_sign": {"agree": 3, "disagree": 0, "too_close_to_tell": 1}, "on_each_pair's_order": {"agree": 5, "disagree": 0, "too_close_to_tell": 1}, "mean_difference": -0.01, "mean_absolute_difference_as_percent_of_the_mean_size": 25.7, "mean_absolute_difference_in_changes_between_members_as_percent_of_their_mean_size": 30.4}, "rev-vdW-DF2 against r²SCAN+rVV10": {"on_each_member's_sign": {"agree": 3, "disagree": 0, "too_close_to_tell": 1}, "on_each_pair's_order": {"agree": 5, "disagree": 0, "too_close_to_tell": 1}, "mean_difference": 0.04, "mean_absolute_difference_as_percent_of_the_mean_size": 10.8, "mean_absolute_difference_in_changes_between_members_as_percent_of_their_mean_size": 10.6}, "PBE0-D3(BJ) against r²SCAN+rVV10": {"on_each_member's_sign": {"agree": 3, "disagree": 0, "too_close_to_tell": 1}, "on_each_pair's_order": {"agree": 5, "disagree": 0, "too_close_to_tell": 1}, "mean_difference": -0.0575, "mean_absolute_difference_as_percent_of_the_mean_size": 15.5, "mean_absolute_difference_in_changes_between_members_as_percent_of_their_mean_size": 15.2}}}]}